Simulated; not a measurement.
{"title": "Diffusion of Mg through RuAl, by Ru vacancies", "series": ["Guests in RuAl, on the Ru site", "Mg in intermetallic compounds, on a host atom's site"], "method": "Plane-wave PAW DFT in our DFT code, in a neutral periodic cell of the ideal crystal, of fixed size, at 0 K, with no zero-point energy or spin–orbit coupling. The learned potential PET-MAD-S 1.6 proposed starting structures, and gives none of the values. r²SCAN relaxed them with quicker settings: a 2×2×2 k-mesh, a smearing of 0.2 eV, coarser grids, larger cores for a host's late metals, and plane waves that fade out around 390 eV. r²SCAN's energies are single points at those structures, on a 5×5×5 mesh (interpolated from a coarser one) with that cutoff at 450 eV and a search for lower electronic and magnetic states, and are extrapolated from a smearing of 0.1 eV to none. PBEsol, RPBE and optB86b-vdW gave single points on the coarse mesh, with spin only where r²SCAN has moments and with those structures stretched to each one's own lattice, and take r²SCAN's correction for the mesh.", "search": "The potential found 9 forms and tried 52 paths between them. r²SCAN then made 10 relaxations, screened the saddles that could matter by single points, and made 2 climbing-image elastic bands, from bent starts. No saddle's vibrations were calculated. The search allows one vacancy, within 5.4 Å of the guest, and at most one host atom on a wrong site, so it leaves out clusters of vacancies. This is diffusion through the perfect lattice, while in a real film grain boundaries are often much faster.", "definitions": "The migration barrier is the highest saddle of the lowest path found on which the guest can travel without end, over the defect's lowest form. The pair has to travel as a whole, so the vacancy must also get round the guest, or leave it and come back. A binding energy is positive where the two attract. The activation energies are the highest saddle over the lone guest on its site, with and without the cost of making the vacancy, and hold at low temperature while few guests are paired. But where a vacancy costs less than the binding energy, most guests on these sites are paired in equilibrium, so the one with equilibrium vacancies counts from the pair, and equals the migration barrier. Clusters aren't allowed for. A guest that prefers another sort of site has to pay that difference too. A removed host atom goes to a reservoir at either of two limits. Each is where the host meets that pure element (hexagonal close-packed Ru; face-centred cubic Al) or, if that comes first, where the other element's vacancies cost nothing. Each method has its own limits, which are named as in r²SCAN. These are outer bounds, which ignore antisites, the host's other compounds and any that the guest would form. A relaxation volume is by how much the defect would swell a free crystal, and directions are on the conventional cell's three axes.", "known_errors": "Against measurements, the main method's activation energies with equilibrium vacancies, taken at a pure element's chemical potential or midway between the two and not at these records' narrower limits, were 51% off on average (2.25 eV, and at worst 101% too high, for Mo in MoSi₂) for 10 cases in TiC, ZrC, NbC, NiAl, MoSi₂, TiSi₂, CoSi₂ and TiN, and 9 were too high. That misses our mark for the values. The other functionals erred alike. The cell's size and the search's limits explain a part. The rest, which wasn't tested, is probably that real samples are off stoichiometry, and diffuse by clusters of defects or along boundaries. So diffusion in a real film may be many decades faster. The barrier wasn't checked apart from the other terms. In tests, a final mesh 1.6 times as dense moved 9 barriers by 0.01 eV on average (0.4% of their size, and 0.03 eV at most), and 21 vacancies' formation energies by 0.03 eV on average (1.4% of their size, and 0.13 eV at most). Cells of twice the size moved 14 barriers by 0.09 eV on average (3.0% of their size, and 0.39 eV at most), and 12 vacancies' formation energies by 0.07 eV on average (2.3% of their size, and 0.29 eV at most). VASP in our DFT code's place moved 7 barriers by 0.01 eV on average (0.3% of their size, and 0.02 eV at most), and 4 vacancies' formation energies by 0.01 eV on average (0.3% of their size, and 0.02 eV at most). The search can miss a lower path or form. Of 53 routes that a test searched again, twice as hard and with other potentials, 4 ended with a saddle or a resting form over 0.1 eV lower, and 2 with one that much higher, by up to 23% of the barrier. Binding energies are less sure in proportion. The denser mesh moved 7 of them by 0.03 eV on average (9% of their size, and 0.06 eV at most), and the larger cells moved 10 by 0.04 eV (10%, and 0.14 eV at most).", "doubts": ["Some of these results are doubtful; see the notes after them."], "host": {"name": "RuAl", "structure": "CsCl type", "space_group": "Pm-3m (221)", "r²SCAN lattice constants, Å": [2.983, 2.983, 2.983], "r²SCAN bulk modulus, GPa": 220, "supercell": "108 sites, at least 12.66 Å from their images", "formation energy, eV per atom": {"r²SCAN": -0.71, "PBEsol": -0.63, "RPBE": -0.63, "optB86b-vdW": -0.63}, "r²SCAN mean Bader charges, e": {"Ru": -2.12, "Al": 2.12}, "r²SCAN chemical potentials, in eV from the pure elements'": {"Ru-rich": {"Ru": 0.0, "Al": -1.42}, "Al-rich": {"Ru": -1.42, "Al": 0.0}}}, "values": {"migration barrier, eV": {"r²SCAN": 2.3, "PBEsol": 2.4, "RPBE": 2.15, "optB86b-vdW": 2.23}, "vacancy's formation energy, eV": {"against pure Ru": {"r²SCAN": 1.78, "PBEsol": 1.76, "RPBE": 1.62, "optB86b-vdW": 1.69}, "Ru-rich": {"r²SCAN": 1.78, "PBEsol": 1.76, "RPBE": 1.62, "optB86b-vdW": 1.69}, "Al-rich": {"r²SCAN": 0.35, "PBEsol": 0.51, "RPBE": 0.35, "optB86b-vdW": 0.44}}, "activation energy with equilibrium vacancies, eV": {"Ru-rich": {"r²SCAN": 3.82, "PBEsol": 3.95, "RPBE": 3.56, "optB86b-vdW": 3.72}, "Al-rich": {"r²SCAN": 2.4, "PBEsol": 2.69, "RPBE": 2.29, "optB86b-vdW": 2.46}}, "binding energy of the lowest pair, eV": {"r²SCAN": 0.25, "PBEsol": 0.22, "RPBE": 0.21, "optB86b-vdW": 0.21}, "activation energy at a fixed concentration of vacancies, eV": {"r²SCAN": 2.05, "PBEsol": 2.18, "RPBE": 1.94, "optB86b-vdW": 2.03}, "r²SCAN binding energy of a pair 5.17 Å apart, partly with the quicker settings, eV": 0.13, "the path's highest hop that moves the guest": {"in which": "the guest moves 3.08 Å", "its top over the lowest pair, eV": {"r²SCAN": 1.63, "PBEsol": 1.61, "RPBE": 1.51, "optB86b-vdW": 1.57}}, "directions": "That barrier is for travel in all three dimensions.", "agreement": "r²SCAN, PBEsol, RPBE and optB86b-vdW put the migration barrier from 2.15 to 2.40 eV, a spread of 11% of r²SCAN's value."}, "rates": {"about": "Each is log₁₀ of a rate in s⁻¹, as ν exp(−E/kT) with that functional's energy. ν is 3.5 THz, the frequency in a sine-shaped well of the limiting hop's r²SCAN height, length and mass. That leaves out the entropy and the number of equivalent hops, which can add two or more decades, and an error of 0.1 eV is 0.75 decades at 400 °C.", "one pair's passages over the highest saddle": {"100 °C": {"r²SCAN": -18.5, "PBEsol": -19.9, "RPBE": -16.5, "optB86b-vdW": -17.6}, "400 °C": {"r²SCAN": -4.7, "PBEsol": -5.4, "RPBE": -3.5, "optB86b-vdW": -4.2}, "800 °C": {"r²SCAN": 1.7, "PBEsol": 1.3, "RPBE": 2.5, "optB86b-vdW": 2.1}}}, "the lowest form, in r²SCAN": {"form": "The guest is on a site of Ru, 0.05 Å from its centre. Empty site: Ru (3.0 Å from the guest).", "guest's nearest atoms' distances, Å": {"Al": [2.72, 2.72, 2.72, 2.72, 2.77, 2.77, 2.77, 2.77], "Ru": [2.87, 2.87, 2.87, 2.87, 2.88]}, "guest's Bader charge, e": 1.56, "guest's Bader volume, Å³": 5.3, "guest's moment, μB": 0.0, "relaxation volume, Å³": 5.0, "atoms around the guest (x y z from it, Å)": "Al 1.59 -1.59 -1.54; Al -1.59 -1.59 -1.54; Al 1.59 1.59 -1.54; Al -1.59 1.59 -1.54; Al -1.60 -1.60 1.60; Al 1.60 1.60 1.60; Al 1.60 -1.60 1.60; Al -1.60 1.60 1.60; Ru 2.87 0.00 0.06; Ru 0.00 2.87 0.06; Ru -2.87 0.00 0.06; Ru 0.00 -2.87 0.06; Ru 0.00 0.00 -2.88"}, "the highest saddle, in r²SCAN": {"on a hop in which": "an atom of Ru moves 2.95 Å", "that atom's nearest atoms' distances, Å": {"Al": [2.38, 2.38, 2.39, 2.39]}, "guest's nearest atoms' distances, Å": {"Al": [2.71, 2.71, 2.73, 2.73, 2.74, 2.74, 2.76, 2.76], "Ru": [2.86, 2.87, 2.93, 2.94, 2.94, 3.3]}, "guest's Bader charge, e": 1.57, "guest's Bader volume, Å³": 5.3, "guest's moment, μB": 0.0, "relaxation volume, Å³": 8.1, "atoms around the guest (x y z from it, Å)": "Al 1.56 1.75 1.36; Al 1.56 -1.75 1.36; Al -1.58 1.60 1.55; Al -1.58 -1.60 1.55; Al 1.57 1.59 -1.59; Al 1.57 -1.59 -1.59; Al -1.61 1.56 -1.61; Al -1.61 -1.57 -1.61; Ru 2.86 0.00 0.02; Ru -2.87 0.00 0.00; Ru 0.00 0.00 -2.93; Ru -0.06 2.94 -0.06; Ru -0.06 -2.94 -0.06; Ru 1.42 0.00 2.98"}, "path": {"about": "Energies here are r²SCAN's with the quicker settings, over form A, which is the lowest with the final ones. These hops can be repeated without end, and each round advances the guest by 2.11 Å along [1 0 1] on average.", "forms": {"A": {"energy, eV": 0.0, "form": "The guest is on a site of Ru, 0.05 Å from its centre. Empty site: Ru (3.0 Å from the guest)."}, "B": {"energy, eV": 0.17, "form": "The guest is on a site of Ru, 0.01 Å from its centre. Empty site: Ru (4.2 Å from the guest)."}}, "hops": [{"from": "A", "to": "B", "in which": "an atom of Ru moves 2.95 Å", "top, eV": 2.22}, {"from": "B", "to": "A", "in which": "an atom of Ru moves 2.95 Å", "top, eV": 2.22}, {"from": "A", "to": "A", "in which": "the guest moves 3.08 Å", "top, eV": 1.61}]}, "notes_on_the_results": {"doubts": ["A host atom's hop limits the path, and atoms can take wrong sites well under its top. Cycles with two host atoms on wrong sites weren't tried, so the barrier is an upper bound."]}, "run_times": ["r²SCAN relaxation of the perfect supercell, in our DFT code (108 atoms): 33 s on 16 vCPUs (AMD EPYC).", "r²SCAN single points at the full cutoff, on the fine mesh with a search for lower electronic states, and on the coarse mesh, in our DFT code, 6 runs (107 to 108 atoms): 848 to 3,343 s each on 16 vCPUs (AMD EPYC, Intel Xeon).", "single points in PBEsol, RPBE, optB86b-vdW, in our DFT code, 4 runs (107 to 108 atoms): 70 to 452 s each on 8 vCPUs (AMD EPYC, Intel Xeon).", "relaxations of a reference crystal or molecule in each functional, in our DFT code, 8 runs (1 to 2 atoms): 5 to 15 s each on 8 vCPUs (AMD EPYC).", "a search for forms and paths with the learned potential PET-MAD-S 1.6, which only proposes structures (107 atoms): 571 s on 8 vCPUs (Intel Xeon).", "a stretch of the search for the lowest path, which is many r²SCAN relaxations and elastic bands, in our DFT code (107 atoms): 559 s on 16 vCPUs (Intel Xeon).", "a search for single sites' forms with the learned potential PET-MAD-S 1.6, which only proposes structures, 2 runs (107 to 108 atoms): 61 to 161 s each on 4 vCPUs (AMD EPYC).", "r²SCAN relaxations of one site, in our DFT code, 2 runs (107 to 108 atoms): 29 to 70 s each on 8 vCPUs (AMD EPYC)."]}